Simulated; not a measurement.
{"formula": "In6SnBi4", "space_group": "P-6m2", "property": "relaxed structure and formation energy", "method": {"name": "r²SCAN+rVV10", "program": "our DFT code"}, "notes": ["The values with spin–orbit coupling rest on a further run, with no atom moved. All the others leave it out. In our tests on six compounds, our DFT code and VASP differed by 0.01 eV per atom on average in the coupling's effect on the formation energy.", "The hull is built from a list of measured and predicted phases of these elements, in the same method. Most of those were relaxed by a learned potential and then loosely by DFT, which in a few left the potential's cell as it was.", "Without spin–orbit coupling, which lowers free atoms of Tl, Pb, Bi and Po, the cohesive energy is too high.", "The states at the Fermi level are averaged over about 0.1 eV.", "A label such as In1 counts that element's sites, in the structure's order.", "The formation energy is relative to fcc In, grey Sn and rhombohedral Bi.", "Our list of phases has no other structure of this formula, so none was compared."], "caution": "Some of these results are doubtful; see the notes after them.", "structure": {"cell": {"a": 10.586, "c": 3.324}, "sites": [["In", "3j", 0.5033, 0.4967, 0], ["In", "3k", 0.1505, 0.8495, 0.5], ["Sn", "1a", 0, 0, 0], ["Bi", "1c", "1/3", "2/3", 0], ["Bi", "3k", 0.8054, 0.1946, 0.5]], "relaxed_in": "r²SCAN+rVV10", "before_relaxation": {"source": "a calculated one from the Alexandria database", "space_group": "P-6m2", "cell": {"a": 10.799, "c": 3.422}, "sites": [["In", "3j", 0.5204, 0.4796, 0], ["In", "3k", 0.1786, 0.8214, 0.5], ["Sn", "1a", 0, 0, 0], ["Bi", "1c", "1/3", "2/3", 0], ["Bi", "3k", 0.8363, 0.1637, 0.5]]}}, "values": {"formation_energy_eV_per_atom": 0.111, "energy_above_hull_meV_per_atom": 139, "cohesive_energy_eV_per_atom": 2.57, "band_gap_eV": 0.0, "states_at_fermi_level_per_eV_per_atom": 0.44, "unenhanced_sommerfeld_coefficient_mJ_per_K2_per_mol_of_atoms": 1.03, "density_g_per_cm3": 8.46, "volume_Å3_per_atom": 29.33, "magnetic_order": "none", "formation_energy_with_spin_orbit_eV_per_atom": 0.1, "band_gap_with_spin_orbit_eV": 0.0, "states_at_fermi_level_with_spin_orbit_per_eV_per_atom": 0.46, "dimensions_of_bonding": 3, "is_polar": false, "nearest_neighbours_Å": {"In–Bi": 3.12, "In–Sn": 3.22}, "neighbours": {"In1": "5 Bi (1 at 3.12 and 4 at 3.25 Å) and 6 In (2 at 3.32 and 4 at 3.64 Å)", "In2": "2 Sn at 3.22 Å, 4 Bi (2 at 3.24 and 2 at 3.74 Å) and 6 In (2 at 3.32 and 4 at 3.64 Å) [distorted anticuboctahedron]", "Sn": "6 In at 3.22 Å and 2 Sn at 3.32 Å", "Bi1": "9 In (3 at 3.12 and 6 at 3.74 Å) and 2 Bi at 3.32 Å", "Bi2": "6 In (2 at 3.24 and 4 at 3.25 Å) and 2 Bi at 3.32 Å"}, "shortest_distances_of_other_pairs_Å": {"Sn–Bi": 3.94}, "lowest_mixture_of_other_formulas": [{"formula": "InBi", "space_group": "F-43m", "share_of_atoms": 0.727, "formation_energy_eV_per_atom": -0.04, "structure_is_from": "the Materials Project"}, {"formula": "In", "share_of_atoms": 0.182}, {"formula": "Sn", "share_of_atoms": 0.091}], "energy_above_that_mixture_meV_per_atom": 139}, "notes_on_the_results": {"notes": ["DFT reaches this structure both by itself and after a learned potential has taken the relaxation's first steps. No distortion of lower symmetry was looked for, except any that an order of spins or orbitals brings, so the crystal may be unstable against one.", "The crystal's relaxation moved far from the starting structure.", "The InBi in the mixture lies 13 meV per atom below a measured form, which is in space group P4/nmm (COD 9008957).", "No moments survive from a start with parallel spins."], "on_the_method": {"known_error": "On compounds with a large volume per atom in our tests, it missed measured formation enthalpies by 0.06 eV per atom and volumes by 1.7% on average. Its competing phases and elements may have used any of our builds. Put on one zero, their energies agreed within 0.13 meV per atom in nine of ten, but about one magnetic run in fifty ended in another state."}}, "run_times": {"relaxation_and_ground_state": ["The learned potential PET-MAD, first guess at the structure, which DFT may not use (11 atoms): 9 s on 4 vCPUs (AMD EPYC).", "Our DFT code, r²SCAN+rVV10 single point, 4 runs (11 atoms): from 13 s (176 k-points, light settings) to 33 s (63 k-points, spin-polarised) on 4 vCPUs (AMD EPYC), summing to 1.8 min.", "Our DFT code, r²SCAN+rVV10 single point (11 atoms, 176 k-points, spin-polarised, light settings): 11 s on 16 vCPUs (AMD EPYC).", "Our DFT code, r²SCAN+rVV10 relaxation, 4 runs (11 atoms): from 9 s (72 k-points, 3 steps) to 28 s (176 k-points, 11 steps) on 16 vCPUs, summing to 82 s.", "Our DFT code, r²SCAN+rVV10 single point with band energies (11 atoms, 192 k-points, bands at 108 k-points): 19 s on 16 vCPUs (AMD EPYC).", "Our DFT code, r²SCAN+rVV10 single point with density of states (11 atoms, 81 k-points, 648-point k-mesh for the density of states): 16 s on 16 vCPUs (AMD EPYC).", "Our DFT code, r²SCAN+rVV10+SOC single point with density of states (11 atoms, 81 k-points, 648-point k-mesh for the density of states): 33 s on 16 vCPUs (AMD EPYC).", "Together these used 51 vCPU-minutes."]}}